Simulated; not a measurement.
{"formula": "NbPt9Cu2", "space_group": "P4/mmm", "property": "relaxed structure and formation energy", "method": {"name": "r²SCAN", "program": "our DFT code", "known_error": "On alloys and other crystals with few anions or none in our tests, it missed measured formation enthalpies by 0.05 eV per atom and volumes by 1.5% on average. Its competing phases and elements may have used any of our builds. Put on one zero, their energies agreed within 0.13 meV per atom in nine of ten, but about one magnetic run in fifty ended in another state."}, "notes": ["A learned potential took the relaxation's first steps, and DFT finished it. No distortion of lower symmetry was looked for, except any that an order of spins or orbitals brings, so the crystal may be unstable against one.", "The values with spin–orbit coupling rest on a further run, with no atom moved. All the others leave it out. In our tests on six compounds, our DFT code and VASP differed by 0.01 eV per atom on average in the coupling's effect on the formation energy.", "The hull is built from a list of measured and predicted phases of these elements, in the same method. Most of those were relaxed by a learned potential and then loosely by DFT, which in a few left the potential's cell as it was.", "In our tests the cohesive energies of 22 transition metals missed by 0.4 eV per atom on average, and a compound carries its elements' errors in proportion.", "The states at the Fermi level are averaged over about 0.1 eV.", "A label such as Pt1 counts that element's sites, in the structure's order.", "The formation energy is relative to bcc Nb, fcc Pt and fcc Cu.", "Our list of phases has no other structure of this formula, so none was compared."], "values": {"formation_energy_eV_per_atom": -0.341, "energy_above_hull_meV_per_atom": 23, "cohesive_energy_eV_per_atom": 5.79, "band_gap_eV": 0.0, "states_at_fermi_level_per_eV_per_atom": 1.07, "unenhanced_sommerfeld_coefficient_mJ_per_K2_per_mol_of_atoms": 2.53, "density_g_per_cm3": 18.43, "volume_Å3_per_atom": 14.83, "magnetic_order": "none", "formation_energy_with_spin_orbit_eV_per_atom": -0.326, "band_gap_with_spin_orbit_eV": 0.0, "states_at_fermi_level_with_spin_orbit_per_eV_per_atom": 1.0, "dimensions_of_bonding": 3, "is_polar": false, "nearest_neighbours_Å": {"Pt–Cu": 2.7, "Pt–Pt": 2.74, "Nb–Pt": 2.77}, "neighbours": {"Nb": "12 Pt at 2.77 Å [cuboctahedron]", "Pt1": "4 Nb at 2.77 Å and 8 Pt at 2.77 Å [cuboctahedron]", "Pt2": "4 Cu at 2.70 Å and 8 Pt (4 at 2.74 and 4 at 2.77 Å) [cuboctahedron]", "Pt3": "8 Pt (4 at 2.74 and 4 at 2.75 Å) and 4 Cu at 2.77 Å [cuboctahedron]", "Pt4": "8 Pt (2 at 2.75 and 6 at 2.77 Å), 2 Nb at 2.77 Å and 2 Cu at 2.79 Å [cuboctahedron]", "Cu": "12 Pt (4 at 2.70, 4 at 2.77 and 4 at 2.79 Å) [cuboctahedron]"}, "shortest_distances_of_other_pairs_Å": {"Cu–Cu": 3.73, "Nb–Nb": 3.91, "Nb–Cu": 3.95}, "lowest_mixture_of_other_formulas": [{"formula": "NbPt8", "space_group": "I4/mmm", "share_of_atoms": 0.5, "formation_energy_eV_per_atom": -0.415, "structure_is_by_analogy": true}, {"formula": "PtCu", "space_group": "R-3m", "share_of_atoms": 0.278, "formation_energy_eV_per_atom": -0.184, "structure_is_from": "the Materials Project"}, {"formula": "NbPt6Cu", "space_group": "P4/mmm", "share_of_atoms": 0.222, "formation_energy_eV_per_atom": -0.477, "structure_is_by_analogy": true}], "energy_above_that_mixture_meV_per_atom": 23}, "structure": {"cell": {"a": 3.913, "c": 11.627}, "sites": [["Nb", "1a", 0, 0, 0], ["Pt", "1c", 0.5, 0.5, 0], ["Pt", "2e", 0, 0.5, 0.5], ["Pt", "2h", 0.5, 0.5, 0.3347], ["Pt", "4i", 0, 0.5, 0.1686], ["Cu", "2g", 0, 0, 0.3396]], "relaxed_in": "r²SCAN", "before_relaxation": {"source": "a calculated one from the Alexandria database", "space_group": "P4/mmm", "cell": {"a": 3.945, "c": 11.77}, "sites": [["Nb", "1a", 0, 0, 0], ["Pt", "1c", 0.5, 0.5, 0], ["Pt", "2e", 0, 0.5, 0.5], ["Pt", "2h", 0.5, 0.5, 0.3346], ["Pt", "4i", 0, 0.5, 0.1684], ["Cu", "2g", 0, 0, 0.339]]}}, "notes_on_the_results": {"notes": ["No lower state came from starting with parallel or opposed spins."]}, "run_times": {"relaxation_and_ground_state": ["The learned potential PET-MAD, first guess at the structure, which DFT may not use (12 atoms): 19 s on 4 vCPUs (AMD EPYC).", "Our DFT code, r²SCAN single point, 17 runs (12 atoms): from 13 s to 53 s (both of those: 243 k-points, spin-polarised, light settings) on 4 vCPUs, summing to 8.0 min.", "Our DFT code, r²SCAN single point, 4 runs (12 atoms, 243 k-points, spin-polarised, light settings): 13 to 39 s each on 16 vCPUs, summing to 82 s.", "Our DFT code, r²SCAN relaxation (12 atoms, 200 k-points, 4 steps): 8 s on 16 vCPUs (AMD EPYC).", "Our DFT code, r²SCAN single point with band energies (12 atoms, 256 k-points, bands at 126 k-points): 13 s on 16 vCPUs (Intel Xeon).", "Our DFT code, r²SCAN single point with density of states (12 atoms, 128 k-points, 1,024-point k-mesh for the density of states): 37 s on 4 vCPUs (Intel Xeon).", "Our DFT code, r²SCAN+SOC single point with density of states (12 atoms, 128 k-points, 1,024-point k-mesh for the density of states): 38 s on 16 vCPUs (Intel Xeon).", "Together these used 73 vCPU-minutes."]}}